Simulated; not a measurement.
{"formula": "CaZnSi2O6", "space_group": "C2/c", "property": "point defect", "of": {"defect": "Ca vacancy"}, "method": {"name": "HSE06 supercell at one k-point, with the atoms held where r²SCAN left them after a search in PBEsol, and corrected for its size", "program": "VASP 6.6.1, with our DFT code for the band gap and the permittivities, and pydefect 0.10.1 for the correction", "known_error": "This sort of defect wasn't checked systematically, but donors' levels deeper than 0.1 eV were 0.3 eV from measured ones on average, and anion vacancies' 0.5 eV; it binds localised holes less deeply than our study in r²SCAN, by up to 2 eV in the widest gaps."}, "notes": ["Charges from +2 to −2 were calculated, in a supercell of 80 atoms whose images lie 9.8 Å apart. There, at one mean-value k-point, away from Γ, VASP relaxed 38 defect structures with PBEsol, and then, with r²SCAN, the best at each charge that the defect held. A relaxation stops, often at its first step in the second functional, once it is predicted to gain under 4 meV more in the first or 8 meV in the second, and that gain is counted. One that runs out of steps may have up to 50 meV left. The size correction (after Kumagai and Oba) uses a static permittivity of 8.1 to 10.8 by axis.", "At a charge of 0 or above, the vacancy's holes can bond the anions around it in many ways. So further starting structures brought those anions together, or moved one towards the empty site. The most promising new structures, if any, were also relaxed in r²SCAN, and count where it finds them clearly lower. A still lower one isn't ruled out.", "Only the nearest neighbours are listed, so longer bonds may be left out.", "The remaining notes are on the crystal's structure and ground state.", "The gap in r²SCAN is typically 20 to 30% too narrow, by our tests."], "caution": "Some of these results are doubtful; see the notes after them.", "values": {"host_band_gap_eV": 6.17, "stable_charges": null, "transition_levels": [{"charges": "+2/-1", "above_valence_band_eV": null, "below_conduction_band_eV": null}, {"charges": "-1/-2", "above_valence_band_eV": 1.16, "below_conduction_band_eV": 5.02}]}, "structure": {"cell": {"a": 9.815, "b": 8.95, "c": 5.256, "beta": 105.93}, "sites": [["Ca", "4e", 0, 0.2009, 0.25], ["Zn", "4e", 0, 0.5943, 0.25], ["Si", "8f", 0.2136, 0.0927, 0.7699], ["O", "8f", 0.1164, 0.4111, 0.1439], ["O", "8f", 0.1396, 0.2492, 0.6775], ["O", "8f", 0.1499, 0.0186, 0.005]], "relaxed_in": "r²SCAN", "starting_structure": "a measured one from the Crystallography Open Database"}, "ground_state": {"method": "r²SCAN", "program": "our DFT code", "energy_above_hull_meV_per_atom": 10, "magnetic_order": "none"}, "notes_on_the_results": {"notes": ["VASP then ran HSE06 on four of the defect's structures and on the perfect cell, with the atoms held. Those are the states that were stable in r²SCAN or might become so, and the hybrid hasn't tested any other charge. The valence-band top is the perfect cell's highest level, moved by r²SCAN's step from its k-point to the true top, and the gap of 6.2 eV is HSE06's by our DFT code.", "As the Fermi level rises through the gap, the defect's charge seems to go from +2 to −1, then −2. (+2/−1) isn't settled: at a charge of 0, a further hole may well be held like the one before it, but this method can't show by how much. Whatever that state's energy, the charges +1 and −1 cross 0.45 eV above the valence-band top and 5.72 eV below the conduction-band bottom, so the acceptor level is at least that deep. The charge of +2 may not be stable at all, since the state at a charge of 0 may lie lower. (−1/−2) lies 1.16 eV above the valence-band top and 5.02 eV below the conduction-band bottom.", "Counting from the valence-band top, the study from r²SCAN's energies, in the same gap, has (+2/0) not settled; (0/−1) not settled; (−1/−2) at 1.86 eV. That study's energy at a charge of −1 isn't plain r²SCAN's, whose self-interaction tends to spread a carrier. The trapped hole's energy is taken from its orbital, as calculated in the same structure without that carrier. Not all of that study's levels are settled.", "At a charge of −2, its 8 nearest O (at first 2.33 to 2.74 Å away) move by up to 0.3 Å outwards. At a charge of −1, with one unpaired electron and 79% of the atoms' spin on one O, its 8 nearest O (at first 2.33 to 2.74 Å away) move by up to 0.3 Å outwards. At a charge of +2, one O atom nearby moves 2.4 Å, into the empty site, and then has 2 O at 1.47 to 1.52 Å.", "At a charge of +2, HSE06 leaves a force of 1.2 eV/Å, net of any in the perfect cell, on an atom, so that state might gain up to some tenths of an eV by relaxing. With self-interaction taken out, the study in r²SCAN traps a hole 1.86 eV from the valence-band top, at a charge of −1. Methods can differ by half an eV or more on such a carrier, even on one structure.", "These further numbers aren't settled. By HSE06's own states, at +2, +1, −1 and −2, (+2/−1) lies 0.53 eV above the valence-band top.", "The study in r²SCAN has these doubts, which the hybrid hasn't tested. With the Fermi level at the valence-band top, Zn on Ca's site and a distant vacancy of Zn together cost 1.2 eV less, so there this vacancy may turn into such a pair.", "HSE06 often makes so wide a gap too narrow, by a few tenths of an eV or, in the widest, by over 2 eV, so levels may lie further from one edge or both than is given, and one just inside the true gap may be missed."]}, "run_times": {"this_property": ["Our DFT code, r²SCAN single point (20 atoms, 45 k-points): 12 s on 4 vCPUs (AMD EPYC).", "Our DFT code, HSE06 single point with band energies (20 atoms, 30 k-points, bands at 2 k-points): 49 s on 16 vCPUs (AMD EPYC).", "Our DFT code, r²SCAN single point with band energies (20 atoms, 90 k-points, bands at 4 k-points): 29 s on 4 vCPUs (AMD EPYC).", "Our DFT code, r²SCAN DFPT Γ-point phonons, permittivity and Born charges with their ground state (20 atoms, 45 k-points, further k-points of its own for the field's response): 28 s on 16 vCPUs (AMD EPYC).", "pydefect, finite-size charge corrections, 39 runs: 2 to 4 s each on 4 vCPUs (AMD EPYC), summing to 95 s.", "Its runs, timed or not, include those on the perfect crystal, and the semilocal search for the defect's structures."]}}